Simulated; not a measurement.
{"formula": "NiI2", "space_group": "R-3m", "property": "permittivity and refractive index", "units": {}, "notes": ["The starting structure is a calculated one from the Materials Project, with 3 atoms in the primitive cell.", "The ground states with a U are in r²SCAN+U+rVV10 (U = 2.4 eV on Ni) and PBE+U (U = 6.2 eV on Ni).", "Each ground state has the lowest of a few collinear magnetic orders, which needn't be the real crystal's.", "A method without structure_from relaxed the crystal itself. Its time sums all of its runs on this crystal, with any search of magnetic orders. A method with structure_from starts from that ground state, whose runs its time leaves out, and so does one with relaxed_again_from, which then relaxes the crystal by its own method. Runs on elements and free atoms, which many crystals share, are mostly left out too. Machines differ, so like runs' times can differ severalfold. K-points are counted before symmetry."], "caution": "Some of these results are doubtful; see the notes after them.", "calculated": {"GGAs": [{"method": "BLYP", "program": "our DFT code", "structure_from": "BLYP", "calculation": "the dielectric response", "magnetic_order_of_its_ground_state": "ferromagnetic, undecided", "qualified_as": {"refractive index": "of the electrons alone, at long wavelengths", "birefringence": "of the electrons alone, at long wavelengths; in size"}, "caution": "Some of these results are doubtful; see the notes after them.", "values": {"static permittivity": 5.56, "electronic permittivity": 4.33, "refractive index": 2.08, "birefringence": 1.01}, "details": {"static permittivity": "a mean over directions, with 7.41 along a and 1.85 along c of the calculated R-3m cell", "electronic permittivity": "a mean over directions, with 5.58 along a and 1.83 along c of the calculated R-3m cell", "refractive index": "a mean over directions, with 2.36 along a and 1.35 along c of the calculated R-3m cell"}, "vCPU_hours": 0.21, "longest_run": "Our DFT code, BLYP DFPT Γ-point phonons, permittivity and Born charges with their ground state (3 atoms, 128 k-points, 128-point k-mesh for the field's response in a reduced basis, spin-polarised, cell with vacuum): 3.1 min on 4 vCPUs (AMD EPYC)", "notes_on_the_results": {"notes": ["Its relaxation moved far from the starting structure, so its bonding may differ from the real crystal's.", "In BLYP, whose gaps are usually too narrow, the least direct gap is only 1.17 eV, so the index and the figures that follow from it may be too large."]}}, {"method": "PBE", "program": "our DFT code", "structure_from": "PBE", "calculation": "the dielectric response", "magnetic_order_of_its_ground_state": "antiferromagnetic", "qualified_as": {"refractive index": "of the electrons alone, at long wavelengths", "birefringence": "of the electrons alone, at long wavelengths; in size"}, "caution": "Some of these results are doubtful; see the notes after them.", "values": {"static permittivity": 8.84, "electronic permittivity": 7.78, "refractive index": 2.79, "birefringence": 0.749}, "details": {"static permittivity": "a mean over directions, with 10.6 along a and 5.23 along c of the calculated R-3m cell", "electronic permittivity": "a mean over directions, with 9.1 along a and 5.14 along c of the calculated R-3m cell", "refractive index": "a mean over directions, with 3.02 along a and 2.27 along c of the calculated R-3m cell"}, "vCPU_hours": 1.1, "longest_run": "Our DFT code, PBE DFPT Γ-point phonons, permittivity and Born charges with their ground state (6 atoms, 200 k-points, 200-point k-mesh for the field's response in a reduced basis, spin-polarised): 4.0 min on 16 vCPUs (AMD EPYC)", "notes_on_the_results": {"notes": ["In PBE, whose gaps are usually too narrow, the least direct gap is only 0.58 eV, so the index and the figures that follow from it may be too large."]}}, {"method": "PBEsol", "program": "our DFT code", "structure_from": "PBEsol", "calculation": "the dielectric response", "magnetic_order_of_its_ground_state": "antiferromagnetic", "qualified_as": {"refractive index": "of the electrons alone, at long wavelengths", "birefringence": "of the electrons alone, at long wavelengths; in size"}, "caution": "Some of these results are doubtful; see the notes after them.", "values": {"static permittivity": 20.3, "electronic permittivity": 19.8, "refractive index": 4.45, "birefringence": 0.872}, "details": {"static permittivity": "a mean over directions, with 23.1 along a and 14.9 along c of the calculated R-3m cell", "electronic permittivity": "a mean over directions, with 22.3 along a and 14.8 along c of the calculated R-3m cell", "refractive index": "a mean over directions, with 4.72 along a and 3.85 along c of the calculated R-3m cell"}, "vCPU_hours": 5.9, "longest_run": "Our DFT code, PBEsol DFPT Γ-point phonons, permittivity and Born charges with their ground state (12 atoms, 120 k-points, 1,400-point k-mesh for the field's response in a reduced basis, spin-polarised): 11 min on 32 vCPUs (AMD EPYC)", "notes_on_the_results": {"notes": ["In PBEsol, whose gaps are usually too narrow, the least direct gap is only 0.41 eV, so the index and the figures that follow from it may be too large."]}}, {"method": "PBEsol", "program": "our DFT code", "structure_from": "r²SCAN+U+rVV10", "calculation": "the electrons' response", "magnetic_order_of_its_ground_state": "antiferromagnetic", "qualified_as": {"electronic permittivity": "on the structure from r²SCAN+U+rVV10", "refractive index": "on the structure from r²SCAN+U+rVV10, of the electrons alone, at long wavelengths", "birefringence": "on the structure from r²SCAN+U+rVV10, of the electrons alone, at long wavelengths; in size"}, "values": {"electronic permittivity": 11.6, "refractive index": 3.4, "birefringence": 0.163}, "details": {"electronic permittivity": "a mean over directions, with 12 along a and 10.9 along c of the calculated R-3m cell", "refractive index": "a mean over directions, with 3.46 along a and 3.29 along c of the calculated R-3m cell"}, "vCPU_hours": 3.7, "longest_run": "Our DFT code, PBEsol DFPT permittivity and Born charges with their ground state (6 atoms, 100 k-points, 1,600-point k-mesh for the field's response in a reduced basis, spin-polarised): 7.0 min on 32 vCPUs (AMD EPYC)"}, {"method": "revPBE", "program": "our DFT code", "structure_from": "revPBE", "calculation": "the dielectric response", "magnetic_order_of_its_ground_state": "ferromagnetic, undecided", "qualified_as": {"refractive index": "of the electrons alone, at long wavelengths", "birefringence": "of the electrons alone, at long wavelengths; in size"}, "caution": "Some of these results are doubtful; see the notes after them.", "values": {"static permittivity": 6.22, "electronic permittivity": 5.19, "refractive index": 2.28, "birefringence": 1.06}, "details": {"static permittivity": "a mean over directions, with 8.16 along a and 2.33 along c of the calculated R-3m cell", "electronic permittivity": "a mean over directions, with 6.63 along a and 2.3 along c of the calculated R-3m cell", "refractive index": "a mean over directions, with 2.58 along a and 1.52 along c of the calculated R-3m cell"}, "vCPU_hours": 0.79, "longest_run": "Our DFT code, revPBE DFPT Γ-point phonons, permittivity and Born charges with their ground state (3 atoms, 242 k-points, 1,936-point k-mesh for the field's response in a reduced basis, spin-polarised): 3.0 min on 16 vCPUs (AMD EPYC)", "notes_on_the_results": {"notes": ["Its relaxation moved far from the starting structure, so its bonding may differ from the real crystal's.", "In revPBE, whose gaps are usually too narrow, the least direct gap is only 1.22 eV, so the index and the figures that follow from it may be too large."]}}, {"method": "RPBE", "program": "our DFT code", "structure_from": "RPBE", "calculation": "the dielectric response", "magnetic_order_of_its_ground_state": "antiferromagnetic, undecided", "qualified_as": {"refractive index": "of the electrons alone, at long wavelengths", "birefringence": "of the electrons alone, at long wavelengths; in size"}, "caution": "Some of these results are doubtful; see the notes after them.", "values": {"static permittivity": 6.94, "electronic permittivity": 5.67, "refractive index": 2.38, "birefringence": 1.02}, "details": {"static permittivity": "a mean over directions, with 9.02 along a and 2.78 along c of the calculated R-3m cell", "electronic permittivity": "a mean over directions, with 7.15 along a and 2.72 along c of the calculated R-3m cell", "refractive index": "a mean over directions, with 2.67 along a and 1.65 along c of the calculated R-3m cell"}, "vCPU_hours": 1.5, "longest_run": "Our DFT code, RPBE DFPT Γ-point phonons, permittivity and Born charges with their ground state (6 atoms, 196 k-points, 448-point k-mesh for the field's response in a reduced basis, spin-polarised): 5.7 min on 16 vCPUs (AMD EPYC)", "notes_on_the_results": {"notes": ["In RPBE, whose gaps are usually too narrow, the least direct gap is only 0.72 eV, so the index and the figures that follow from it may be too large."]}}], "GGAs with dispersion forces": [{"method": "PBE+D3", "program": "our DFT code", "structure_from": "PBE+D3", "calculation": "the dielectric response", "magnetic_order_of_its_ground_state": "antiferromagnetic", "qualified_as": {"refractive index": "of the electrons alone, at long wavelengths", "birefringence": "of the electrons alone, at long wavelengths; in size"}, "caution": "Some of these results are doubtful; see the notes after them.", "values": {"static permittivity": 14.3, "electronic permittivity": 13.3, "refractive index": 3.64, "birefringence": 0.146}, "details": {"static permittivity": "a mean over directions, with 14.3 along a and 14.2 along c of the calculated R-3m cell", "electronic permittivity": "a mean over directions, with 12.9 along a and 14 along c of the calculated R-3m cell", "refractive index": "a mean over directions, with 3.59 along a and 3.74 along c of the calculated R-3m cell"}, "vCPU_hours": 4.1, "longest_run": "Our DFT code, PBE+D3 DFPT Γ-point phonons, permittivity and Born charges with their ground state (6 atoms, 256 k-points, 1,024-point k-mesh for the field's response in a reduced basis, spin-polarised): 15 min on 16 vCPUs (Intel Xeon)", "notes_on_the_results": {"notes": ["In PBE+D3, whose gaps are usually too narrow, the least direct gap is only 0.59 eV, so the index and the figures that follow from it may be too large."]}}, {"method": "revPBE+D3", "program": "our DFT code", "structure_from": "revPBE+D3", "calculation": "the dielectric response", "magnetic_order_of_its_ground_state": "antiferromagnetic", "qualified_as": {"refractive index": "of the electrons alone, at long wavelengths", "birefringence": "of the electrons alone, at long wavelengths; in size"}, "caution": "Some of these results are doubtful; see the notes after them.", "values": {"static permittivity": 14.6, "electronic permittivity": 13.6, "refractive index": 3.69, "birefringence": 0.236}, "details": {"static permittivity": "a mean over directions, with 14.4 along a and 15 along c of the calculated R-3m cell", "electronic permittivity": "a mean over directions, with 13 along a and 14.8 along c of the calculated R-3m cell", "refractive index": "a mean over directions, with 3.61 along a and 3.84 along c of the calculated R-3m cell"}, "vCPU_hours": 5.6, "longest_run": "Our DFT code, revPBE+D3 DFPT Γ-point phonons, permittivity and Born charges with their ground state (6 atoms, 256 k-points, 1,024-point k-mesh for the field's response in a reduced basis, spin-polarised): 21 min on 16 vCPUs (AMD EPYC)", "notes_on_the_results": {"notes": ["In revPBE+D3, whose gaps are usually too narrow, the least direct gap is only 0.64 eV, so the index and the figures that follow from it may be too large.", "D3's coefficients change steeply with this crystal's size, which may have given it a false cell, energy, modulus or magnetic order."]}}], "meta-GGAs": [{"method": "r²SCAN+D3, with HSE06's ε∞", "program": "our DFT code", "structure_from": "r²SCAN+D3", "calculation": "the dielectric response", "magnetic_order_of_its_ground_state": "antiferromagnetic", "caution": "Some of these results are doubtful; see the notes after them.", "values": {"static permittivity": 7.01}, "details": {"static permittivity": "a mean over directions, with 8.11 along a and 4.81 along c of the calculated R-3m cell"}, "vCPU_hours": 7.6, "longest_run": "Our DFT code, HSE06 DFPT permittivity and Born charges with their ground state (6 atoms, 64 k-points, spin-polarised): 10 min on 32 vCPUs (AMD EPYC)", "time_is_shared_with": ["HSE06"]}, {"method": "r²SCAN+D4, with HSE06's ε∞", "program": "our DFT code", "structure_from": "r²SCAN+D4", "calculation": "the dielectric response", "magnetic_order_of_its_ground_state": "antiferromagnetic", "caution": "Some of these results are doubtful; see the notes after them.", "values": {"static permittivity": 6.95}, "details": {"static permittivity": "a mean over directions, with 8.09 along a and 4.67 along c of the calculated R-3m cell"}, "vCPU_hours": 8.7, "longest_run": "Our DFT code, HSE06 DFPT permittivity and Born charges with their ground state (6 atoms, 64 k-points, spin-polarised): 11 min on 32 vCPUs (AMD EPYC)", "time_is_shared_with": ["HSE06"]}, {"method": "r²SCAN+rVV10, with HSE06's ε∞", "program": "our DFT code", "structure_from": "r²SCAN+rVV10", "calculation": "the dielectric response", "magnetic_order_of_its_ground_state": "antiferromagnetic", "caution": "Some of these results are doubtful; see the notes after them.", "values": {"static permittivity": 7.02}, "details": {"static permittivity": "a mean over directions, with 8.09 along a and 4.86 along c of the calculated R-3m cell"}, "vCPU_hours": 8.1, "longest_run": "Our DFT code, HSE06 DFPT permittivity and Born charges with their ground state (6 atoms, 64 k-points, spin-polarised): 11 min on 32 vCPUs (Intel Xeon)", "time_is_shared_with": ["HSE06"]}, {"method": "r²SCAN, with HSE06's ε∞", "program": "our DFT code", "structure_from": "r²SCAN", "calculation": "the dielectric response", "magnetic_order_of_its_ground_state": "antiferromagnetic", "caution": "Some of these results are doubtful; see the notes after them.", "values": {"static permittivity": 6.7}, "details": {"static permittivity": "a mean over directions, with 7.93 along a and 4.22 along c of the calculated R-3m cell"}, "vCPU_hours": 7.3, "longest_run": "Our DFT code, HSE06 DFPT permittivity and Born charges with their ground state (6 atoms, 49 k-points, spin-polarised): 8.9 min on 32 vCPUs (Intel Xeon)", "time_is_shared_with": ["HSE06"]}], "functionals with a Hubbard U": [{"method": "PBE+U", "program": "our DFT code", "structure_from": "PBE+U", "calculation": "the dielectric response", "magnetic_order_of_its_ground_state": "antiferromagnetic", "qualified_as": {"refractive index": "of the electrons alone, at long wavelengths", "birefringence": "of the electrons alone, at long wavelengths; in size"}, "values": {"static permittivity": 6.75, "electronic permittivity": 4.9, "refractive index": 2.21, "birefringence": 0.577}, "details": {"static permittivity": "a mean over directions, with 8.41 along a and 3.43 along c of the calculated R-3m cell", "electronic permittivity": "a mean over directions, with 5.71 along a and 3.28 along c of the calculated R-3m cell", "refractive index": "a mean over directions, with 2.39 along a and 1.81 along c of the calculated R-3m cell"}, "vCPU_hours": 1.3, "longest_run": "Our DFT code, PBE+U DFPT Γ-point phonons, permittivity and Born charges with their ground state (6 atoms, 100 k-points, 240-point k-mesh for the field's response in a reduced basis, spin-polarised): 4.8 min on 16 vCPUs (AMD EPYC)"}, {"method": "PBEsol+U", "program": "our DFT code", "relaxed_again_from": "r²SCAN+U+rVV10", "calculation": "the dielectric response", "magnetic_order_of_its_ground_state": "antiferromagnetic", "qualified_as": {"static permittivity": "on the crystal relaxed again in that, with a U of 6.2 eV on Ni", "electronic permittivity": "on the crystal relaxed again in that, with a U of 6.2 eV on Ni", "refractive index": "of the electrons alone, at long wavelengths, on the crystal relaxed again in that, with a U of 6.2 eV on Ni", "birefringence": "of the electrons alone, at long wavelengths, on the crystal relaxed again in that, with a U of 6.2 eV on Ni; in size"}, "values": {"static permittivity": 7.85, "electronic permittivity": 6.46, "refractive index": 2.54, "birefringence": 0.38}, "details": {"static permittivity": "a mean over directions, with 9.07 along a and 5.41 along c of the calculated R-3m cell", "electronic permittivity": "a mean over directions, with 7.09 along a and 5.21 along c of the calculated R-3m cell", "refractive index": "a mean over directions, with 2.66 along a and 2.28 along c of the calculated R-3m cell"}, "vCPU_hours": 1.6, "longest_run": "Our DFT code, PBEsol+U DFPT Γ-point phonons, permittivity and Born charges with their ground state (6 atoms, 128 k-points, 128-point k-mesh for the field's response in a reduced basis, spin-polarised): 5.5 min on 16 vCPUs (AMD EPYC)"}, {"method": "PBEsol+U", "program": "VASP 6.6.1", "relaxed_again_from": "r²SCAN+U+rVV10", "calculation": "the dielectric response", "magnetic_order_of_its_ground_state": "antiferromagnetic", "qualified_as": {"static permittivity": "on the crystal relaxed again in that", "electronic permittivity": "on the crystal relaxed again in that", "refractive index": "of the electrons alone, at long wavelengths, on the crystal relaxed again in that", "birefringence": "of the electrons alone, at long wavelengths, on the crystal relaxed again in that; in size"}, "notes": ["VASP calculated the response to a field by perturbation theory, and the vibrations at Γ from displacements in PBEsol+U, for the crystal as our DFT code relaxed it, in its magnetic order."], "values": {"static permittivity": 7.07, "electronic permittivity": 5.77, "refractive index": 2.4, "birefringence": 0.341}, "details": {"static permittivity": "a mean over directions, with 8.14 along a and 4.94 along c of the calculated R-3m cell", "electronic permittivity": "a mean over directions, with 6.31 along a and 4.71 along c of the calculated R-3m cell", "refractive index": "a mean over directions, with 2.51 along a and 2.17 along c of the calculated R-3m cell"}}, {"method": "r²SCAN+U+rVV10 with independent particles and r²SCAN+U+rVV10's gap", "program": "our DFT code", "structure_from": "r²SCAN+U+rVV10", "calculation": "an absorption spectrum", "magnetic_order_of_its_ground_state": "antiferromagnetic", "qualified_as": {"electronic permittivity": "a mean over directions", "refractive index": "at long wavelengths; a mean over directions", "birefringence": "at long wavelengths; in size"}, "values": {"electronic permittivity": 6.34, "refractive index": 2.52, "birefringence": 0.107}, "vCPU_hours": 0.37, "longest_run": "Our DFT code, r²SCAN+U+rVV10 single point with independent-particle optics (6 atoms, 256 k-points, 43 empty bands, spin-polarised): 4.5 min on 4 vCPUs (AMD EPYC)"}, {"method": "r²SCAN+U+rVV10, with HSE06's ε∞", "program": "VASP 6.6.1", "structure_from": "r²SCAN+U+rVV10", "calculation": "the dielectric response", "magnetic_order_of_its_ground_state": "antiferromagnetic", "qualified_as": {"static permittivity": "with our DFT code's ε∞"}, "notes": ["The repeat took the electronic permittivity from our DFT code, so it doesn't test that."], "values": {"static permittivity": 7.1}, "details": {"static permittivity": "a mean over directions, with 8.24 along a and 4.82 along c of the calculated R-3m cell"}}, {"method": "r²SCAN+U+rVV10, with HSE06's ε∞", "program": "our DFT code", "structure_from": "r²SCAN+U+rVV10", "calculation": "the dielectric response", "magnetic_order_of_its_ground_state": "antiferromagnetic", "values": {"static permittivity": 7.18}, "details": {"static permittivity": "a mean over directions, with 8.36 along a and 4.81 along c of the calculated R-3m cell"}, "vCPU_hours": 13, "longest_run": "Our DFT code, HSE06 DFPT permittivity and Born charges with their ground state (6 atoms, 98 k-points, spin-polarised): 16 min on 32 vCPUs (Intel Xeon)", "time_is_shared_with": ["HSE06"]}], "hybrid functionals": [{"method": "B3LYP", "program": "our DFT code", "structure_from": "B3LYP", "calculation": "the dielectric response", "magnetic_order_of_its_ground_state": "antiferromagnetic, undecided", "qualified_as": {"refractive index": "of the electrons alone, at long wavelengths", "birefringence": "of the electrons alone, at long wavelengths; in size"}, "caution": "Some of these results are doubtful; see the notes after them.", "values": {"static permittivity": 5.51, "electronic permittivity": 3.71, "refractive index": 1.93, "birefringence": 0.658}, "details": {"static permittivity": "a mean over directions, with 7.17 along a and 2.2 along c of the calculated R-3m cell", "electronic permittivity": "a mean over directions, with 4.5 along a and 2.14 along c of the calculated R-3m cell", "refractive index": "a mean over directions, with 2.12 along a and 1.46 along c of the calculated R-3m cell"}, "vCPU_hours": 12, "longest_run": "Our DFT code, B3LYP DFPT Γ-point phonons with their ground state (6 atoms, 16 k-points, spin-polarised): 12 min on 32 vCPUs (Intel Xeon)", "notes_on_the_results": {"notes": ["Its relaxation moved far from the starting structure, so its bonding may differ from the real crystal's."]}}, {"method": "HSE06", "program": "our DFT code", "structure_from": "r²SCAN+U+rVV10", "calculation": "the dielectric response", "magnetic_order_of_its_ground_state": "antiferromagnetic", "qualified_as": {"electronic permittivity": "on the structure from r²SCAN+U+rVV10", "refractive index": "on the structure from r²SCAN+U+rVV10, of the electrons alone, at long wavelengths", "birefringence": "on the structure from r²SCAN+U+rVV10, of the electrons alone, at long wavelengths; in size"}, "values": {"electronic permittivity": 5.51, "refractive index": 2.35, "birefringence": 0.323}, "details": {"electronic permittivity": "a mean over directions, with 6 along a and 4.52 along c of the calculated R-3m cell", "refractive index": "a mean over directions, with 2.45 along a and 2.13 along c of the calculated R-3m cell"}, "vCPU_hours": 11, "longest_run": "Our DFT code, HSE06 DFPT permittivity and Born charges with their ground state (6 atoms, 98 k-points, spin-polarised): 16 min on 32 vCPUs (Intel Xeon)", "time_is_shared_with": ["r²SCAN+U+rVV10, with HSE06's ε∞"]}, {"method": "HSE06", "program": "our DFT code", "structure_from": "r²SCAN", "calculation": "the dielectric response", "magnetic_order_of_its_ground_state": "antiferromagnetic", "qualified_as": {"electronic permittivity": "on the structure from r²SCAN", "refractive index": "on the structure from r²SCAN, of the electrons alone, at long wavelengths", "birefringence": "on the structure from r²SCAN, of the electrons alone, at long wavelengths; in size"}, "values": {"electronic permittivity": 5.22, "refractive index": 2.28, "birefringence": 0.4}, "details": {"electronic permittivity": "a mean over directions, with 5.81 along a and 4.04 along c of the calculated R-3m cell", "refractive index": "a mean over directions, with 2.41 along a and 2.01 along c of the calculated R-3m cell"}, "vCPU_hours": 5.0, "longest_run": "Our DFT code, HSE06 DFPT permittivity and Born charges with their ground state (6 atoms, 49 k-points, spin-polarised): 8.9 min on 32 vCPUs (Intel Xeon)", "time_is_shared_with": ["r²SCAN, with HSE06's ε∞"]}, {"method": "HSE06", "program": "our DFT code", "structure_from": "r²SCAN+rVV10", "calculation": "the dielectric response", "magnetic_order_of_its_ground_state": "antiferromagnetic", "qualified_as": {"electronic permittivity": "on the structure from r²SCAN+rVV10", "refractive index": "on the structure from r²SCAN+rVV10, of the electrons alone, at long wavelengths", "birefringence": "on the structure from r²SCAN+rVV10, of the electrons alone, at long wavelengths; in size"}, "values": {"electronic permittivity": 5.64, "refractive index": 2.37, "birefringence": 0.322}, "details": {"electronic permittivity": "a mean over directions, with 6.14 along a and 4.64 along c of the calculated R-3m cell", "refractive index": "a mean over directions, with 2.48 along a and 2.15 along c of the calculated R-3m cell"}, "vCPU_hours": 6.1, "longest_run": "Our DFT code, HSE06 DFPT permittivity and Born charges with their ground state (6 atoms, 64 k-points, spin-polarised): 11 min on 32 vCPUs (Intel Xeon)", "time_is_shared_with": ["r²SCAN+rVV10, with HSE06's ε∞"]}, {"method": "HSE06", "program": "our DFT code", "structure_from": "r²SCAN+D3", "calculation": "the dielectric response", "magnetic_order_of_its_ground_state": "antiferromagnetic", "qualified_as": {"electronic permittivity": "on the structure from r²SCAN+D3", "refractive index": "on the structure from r²SCAN+D3, of the electrons alone, at long wavelengths", "birefringence": "on the structure from r²SCAN+D3, of the electrons alone, at long wavelengths; in size"}, "values": {"electronic permittivity": 5.6, "refractive index": 2.37, "birefringence": 0.329}, "details": {"electronic permittivity": "a mean over directions, with 6.11 along a and 4.59 along c of the calculated R-3m cell", "refractive index": "a mean over directions, with 2.47 along a and 2.14 along c of the calculated R-3m cell"}, "vCPU_hours": 5.6, "longest_run": "Our DFT code, HSE06 DFPT permittivity and Born charges with their ground state (6 atoms, 64 k-points, spin-polarised): 10 min on 32 vCPUs (AMD EPYC)", "time_is_shared_with": ["r²SCAN+D3, with HSE06's ε∞"]}, {"method": "HSE06", "program": "our DFT code", "structure_from": "r²SCAN+D4", "calculation": "the dielectric response", "magnetic_order_of_its_ground_state": "antiferromagnetic", "qualified_as": {"electronic permittivity": "on the structure from r²SCAN+D4", "refractive index": "on the structure from r²SCAN+D4, of the electrons alone, at long wavelengths", "birefringence": "on the structure from r²SCAN+D4, of the electrons alone, at long wavelengths; in size"}, "values": {"electronic permittivity": 5.51, "refractive index": 2.35, "birefringence": 0.345}, "details": {"electronic permittivity": "a mean over directions, with 6.04 along a and 4.46 along c of the calculated R-3m cell", "refractive index": "a mean over directions, with 2.46 along a and 2.11 along c of the calculated R-3m cell"}, "vCPU_hours": 6.2, "longest_run": "Our DFT code, HSE06 DFPT permittivity and Born charges with their ground state (6 atoms, 64 k-points, spin-polarised): 11 min on 32 vCPUs (AMD EPYC)", "time_is_shared_with": ["r²SCAN+D4, with HSE06's ε∞"]}, {"method": "HSE06+D3", "program": "our DFT code", "structure_from": "HSE06+D3", "calculation": "the dielectric response", "magnetic_order_of_its_ground_state": "antiferromagnetic", "qualified_as": {"refractive index": "of the electrons alone, at long wavelengths", "birefringence": "of the electrons alone, at long wavelengths; in size"}, "values": {"static permittivity": 7.34, "electronic permittivity": 5.9, "refractive index": 2.43, "birefringence": 0.272}, "details": {"static permittivity": "a mean over directions, with 8.34 along a and 5.34 along c of the calculated R-3m cell", "electronic permittivity": "a mean over directions, with 6.33 along a and 5.04 along c of the calculated R-3m cell", "refractive index": "a mean over directions, with 2.52 along a and 2.24 along c of the calculated R-3m cell"}, "vCPU_hours": 100, "longest_run": "Our DFT code, HSE06 DFPT permittivity and Born charges with their ground state (6 atoms, 196 k-points, spin-polarised): 2.8 h on 32 vCPUs (Intel Xeon)"}, {"method": "HSEsol", "program": "our DFT code", "structure_from": "HSEsol", "calculation": "the dielectric response", "magnetic_order_of_its_ground_state": "antiferromagnetic", "qualified_as": {"refractive index": "of the electrons alone, at long wavelengths", "birefringence": "of the electrons alone, at long wavelengths; in size"}, "values": {"static permittivity": 6.83, "electronic permittivity": 5.51, "refractive index": 2.35, "birefringence": 0.413}, "details": {"static permittivity": "a mean over directions, with 8.03 along a and 4.45 along c of the calculated R-3m cell", "electronic permittivity": "a mean over directions, with 6.13 along a and 4.26 along c of the calculated R-3m cell", "refractive index": "a mean over directions, with 2.48 along a and 2.06 along c of the calculated R-3m cell"}, "vCPU_hours": 101, "longest_run": "Our DFT code, HSEsol DFPT permittivity and Born charges with their ground state (6 atoms, 196 k-points, spin-polarised): 2.7 h on 32 vCPUs (Intel Xeon)"}, {"method": "PBE0", "program": "our DFT code", "structure_from": "PBE0", "calculation": "the dielectric response", "magnetic_order_of_its_ground_state": "antiferromagnetic, undecided", "qualified_as": {"refractive index": "of the electrons alone, at long wavelengths", "birefringence": "of the electrons alone, at long wavelengths; in size"}, "values": {"static permittivity": 6.23, "electronic permittivity": 4.63, "refractive index": 2.15, "birefringence": 0.498}, "details": {"static permittivity": "a mean over directions, with 7.64 along a and 3.43 along c of the calculated R-3m cell", "electronic permittivity": "a mean over directions, with 5.32 along a and 3.27 along c of the calculated R-3m cell", "refractive index": "a mean over directions, with 2.31 along a and 1.81 along c of the calculated R-3m cell"}, "vCPU_hours": 10, "longest_run": "Our DFT code, PBE0 DFPT Γ-point phonons with their ground state (6 atoms, 25 k-points, spin-polarised): 11 min on 32 vCPUs (Intel Xeon)"}, {"method": "r²SCAN+U+rVV10 with independent particles and HSE06's gap", "program": "our DFT code", "structure_from": "r²SCAN+U+rVV10", "calculation": "an absorption spectrum", "magnetic_order_of_its_ground_state": "antiferromagnetic", "qualified_as": {"electronic permittivity": "a mean over directions"}, "values": {"electronic permittivity": 5.69}, "vCPU_hours": 1.0, "longest_run": "Our DFT code, r²SCAN+U+rVV10 single point with independent-particle optics (6 atoms, 256 k-points, 43 empty bands, spin-polarised): 4.0 min on 4 vCPUs (AMD EPYC)", "time_is_shared_with": ["r²SCAN+U+rVV10 with independent particles and HSE06's gap, at 589 nm", "r²SCAN+U+rVV10 with independent particles and HSE06's gap, at long wavelengths"]}, {"method": "r²SCAN+U+rVV10 with independent particles and HSE06's gap, at 589 nm", "program": "our DFT code", "structure_from": "r²SCAN+U+rVV10", "calculation": "an absorption spectrum", "magnetic_order_of_its_ground_state": "antiferromagnetic", "qualified_as": {"refractive index": "a mean over directions", "birefringence": "in size"}, "values": {"refractive index": 2.59, "birefringence": 0.118}, "vCPU_hours": 1.0, "longest_run": "Our DFT code, r²SCAN+U+rVV10 single point with independent-particle optics (6 atoms, 256 k-points, 43 empty bands, spin-polarised): 4.0 min on 4 vCPUs (AMD EPYC)", "time_is_shared_with": ["r²SCAN+U+rVV10 with independent particles and HSE06's gap", "r²SCAN+U+rVV10 with independent particles and HSE06's gap, at long wavelengths"]}, {"method": "r²SCAN+U+rVV10 with independent particles and HSE06's gap, at long wavelengths", "program": "our DFT code", "structure_from": "r²SCAN+U+rVV10", "calculation": "an absorption spectrum", "magnetic_order_of_its_ground_state": "antiferromagnetic", "qualified_as": {"refractive index": "a mean over directions", "birefringence": "in size"}, "values": {"refractive index": 2.39, "birefringence": 0.0937}, "vCPU_hours": 1.0, "longest_run": "Our DFT code, r²SCAN+U+rVV10 single point with independent-particle optics (6 atoms, 256 k-points, 43 empty bands, spin-polarised): 4.0 min on 4 vCPUs (AMD EPYC)", "time_is_shared_with": ["r²SCAN+U+rVV10 with independent particles and HSE06's gap", "r²SCAN+U+rVV10 with independent particles and HSE06's gap, at 589 nm"]}], "GW and the Bethe–Salpeter equation": [{"method": "r²SCAN+U+rVV10 with independent particles and G₀W₀'s gap", "program": "Our DFT code; VASP 6.6.1", "structure_from": "r²SCAN+U+rVV10", "calculation": "an absorption spectrum", "magnetic_order_of_its_ground_state": "antiferromagnetic", "qualified_as": {"electronic permittivity": "a mean over directions"}, "values": {"electronic permittivity": 5.83}}, {"method": "r²SCAN+U+rVV10 with independent particles and G₀W₀'s gap, at 589 nm", "program": "Our DFT code; VASP 6.6.1", "structure_from": "r²SCAN+U+rVV10", "calculation": "an absorption spectrum", "magnetic_order_of_its_ground_state": "antiferromagnetic", "qualified_as": {"refractive index": "a mean over directions", "birefringence": "in size"}, "notes": ["A shift to G₀W₀'s gap, with no excitons to draw the absorption back down, tends to make the index and its dispersion too low, most where the gap is wide."], "values": {"refractive index": 2.66, "birefringence": 0.126}}, {"method": "r²SCAN+U+rVV10 with independent particles and G₀W₀'s gap, at long wavelengths", "program": "Our DFT code; VASP 6.6.1", "structure_from": "r²SCAN+U+rVV10", "calculation": "an absorption spectrum", "magnetic_order_of_its_ground_state": "antiferromagnetic", "qualified_as": {"refractive index": "a mean over directions", "birefringence": "in size"}, "notes": ["A shift to G₀W₀'s gap, with no excitons to draw the absorption back down, tends to make the index and its dispersion too low, most where the gap is wide."], "values": {"refractive index": 2.41, "birefringence": 0.0967}}]}, "without_a_value": [{"methods": ["the dielectric response, on HSE06 in our DFT code"], "why": "It ran, and gave no value of this that we count. Its report says: This tool's values are printed only as calculated, and are too unsure to count as results. The response to a field didn't converge with the k-points of our usual mesh, and a run on a finer one gave no result. "}, {"methods": ["the dielectric response, on r²SCANh in our DFT code"], "why": "It ran, and gave no value of this that we count. Its report says: A magnet's response isn't set up here in r²SCANh."}, {"methods": ["the dielectric response, on r²SCAN0 in our DFT code"], "why": "It ran, and gave no value of this that we count. Its report says: A magnet's response isn't set up here in r²SCAN0."}, {"methods": ["the dielectric response, on LDA in our DFT code"], "why": "Our set-up doesn't run it: A permittivity needs an insulator, and this crystal has no gap, or almost none. That goes by its ground state in LDA, and not by the real crystal."}, {"methods": ["the electrons' response (functional: r2scan)"], "why": "Our set-up doesn't run it: The response to a field isn't set up here in r²SCAN for a magnet."}, {"methods": ["an absorption spectrum with spin–orbit coupling"], "why": "Our set-up doesn't run it: A magnet's spectrum with spin–orbit coupling hasn't been set up here."}], "notes_on_the_results": {"notes_on_several_methods": [{"methods": ["BLYP", "revPBE", "RPBE", "B3LYP"], "note": "Its layers, chains or molecules are all but unbound in this functional, so its volume probably depends on where the relaxation stopped."}, {"methods": ["r²SCAN+D3, with HSE06's ε∞", "r²SCAN+D4, with HSE06's ε∞", "r²SCAN+rVV10, with HSE06's ε∞", "r²SCAN, with HSE06's ε∞", "HSE06 in our DFT code, on the structure from r²SCAN", "HSE06 in our DFT code, on the structure from r²SCAN+rVV10", "HSE06 in our DFT code, on the structure from r²SCAN+D3", "HSE06 in our DFT code, on the structure from r²SCAN+D4"], "note": "The field's k-mesh was a little too coarse. So the response is corrected by half of the change that PBEsol+U shows from that mesh to a converged one, since HSE06's electronic permittivity changed by about that share in our tests."}]}}